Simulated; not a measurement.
{"formula": "Ba2TmCu3O6", "space_group": "P4/mmm", "property": "Raman spectrum", "method": {"name": "harmonic modes at Γ, from force constants by displacements in r²SCAN", "program": "Our DFT code, with our own scripts for the modes and their symmetries", "known_error": "In our tests on 11 magnets with a gap, ten of them with a U, half of 62 measured Raman lines were met within 1.2%, and nine in ten within 3.8%."}, "notes": ["Only a few kinds of bond are examined in naming a mode's motion, so it may also stretch others.", "Scattering by magnons is left out.", "Our tests of these vibrations against measurement had no crystal with a partly filled 4f shell in the core.", "The remaining notes are on the crystal's structure and ground state.", "Tm is calculated as trivalent, with its 4f electrons held in the core, so their moment and levels are left out. Its PAW file is pslibrary's, regenerated with an added f projector that was set by agreement with VASP.", "Tm's empty 4f level may really lie below the conduction band, and narrow the gap.", "r²SCAN can choose the wrong magnetic order, or give one to a crystal that really has none."], "caution": "Some of these results are doubtful; see the notes after them.", "structure": {"cell": {"a": 3.826, "c": 11.885}, "sites": [["Ba", "2g", 0, 0, 0.3048], ["Tm", "1a", 0, 0, 0], ["Cu", "1d", 0.5, 0.5, 0.5], ["Cu", "2h", 0.5, 0.5, 0.1313], ["O", "2h", 0.5, 0.5, 0.3487], ["O", "4i", 0, 0.5, 0.1171]], "relaxed_in": "r²SCAN", "starting_structure": "a calculated one from the Open Quantum Materials Database"}, "values": {"lines_allowed_by_symmetry": 10, "strongest_line_cm-1": null, "strongest_line_percent_of_area": null, "strongest_line_efficiency_1e-9_per_cm_per_sr": null, "total_efficiency_1e-9_per_cm_per_sr": null, "lines": [{"frequency_cm-1": 51, "symmetry": "Eg", "kinetic_energy_and_motion": "Ba 84%"}, {"frequency_cm-1": 125, "symmetry": "A1g", "kinetic_energy_and_motion": "Ba 71%, Cu 27%"}, {"frequency_cm-1": 131, "symmetry": "A1g", "kinetic_energy_and_motion": "Cu 71%, Ba 28%"}, {"frequency_cm-1": 134, "symmetry": "Eg", "kinetic_energy_and_motion": "Cu 67%, O 24%"}, {"frequency_cm-1": 183, "symmetry": "Eg", "kinetic_energy_and_motion": "O 92%"}, {"frequency_cm-1": 352, "symmetry": "B1g", "kinetic_energy_and_motion": "O 100%"}, {"frequency_cm-1": 371, "symmetry": "Eg", "kinetic_energy_and_motion": "O 87%"}, {"frequency_cm-1": 445, "symmetry": "A1g", "kinetic_energy_and_motion": "O 98%"}, {"frequency_cm-1": 596, "symmetry": "A1g", "kinetic_energy_and_motion": "O 100%; stretches Cu–O"}, {"frequency_cm-1": 607, "symmetry": "Eg", "kinetic_energy_and_motion": "O 86%; stretches Cu–O"}], "optical_modes_by_where_symmetry_allows_them": {"Raman": "4A1g + B1g + 5Eg", "infrared": "5A2u + 6Eu", "neither Raman nor infrared": "B2u"}}, "ground_state": {"method": "r²SCAN", "program": "our DFT code", "energy_above_hull_meV_per_atom": 0, "magnetic_order_without_4f_moments": "antiferromagnetic"}, "notes_on_the_results": {"notes": ["The lines' areas aren't calculated. Our DFT code gives a magnet's only in a GGA, and in PBEsol without a U this one has no gap, or almost none.", "In its harmonic spectrum, by frozen waves, a mode at Γ or on the zone's boundary is too soft, beside the calculation's noise, to be sure of its frequency or that it's real.", "The remaining notes are on the crystal's structure and ground state.", "Without a U, the gap in r²SCAN of a compound with moments on an open d shell can be several times too narrow."]}, "run_times": {"this_property": ["Our DFT code, r²SCAN finite-difference Γ-point phonons with their ground state, 2 runs (24 atoms, spin-polarised): 22 min (100 k-points) and 45 min (432 k-points) on 16 vCPUs (Intel Xeon).", "Our DFT code, PBEsol single point (24 atoms, 32 k-points, spin-polarised): 56 s on 4 vCPUs (Intel Xeon).", "Together these used 18 vCPU-hours."]}}